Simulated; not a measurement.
{"material": "amorphous Fe₇₆Co₁₃Ta₁₁", "nominal_atomic_percent": {"Co": 13.0, "Fe": 76.0, "Ta": 11.0}, "how_its_cells_were_made": "The learned potential PET-OMat-S 1.0 cooled 4 melts of about 100 atoms (starting temperature 1600 to 1800 K) at 12 to 120 K/ps, with its pressure corrected to DFT's, to 45% of their starting temperature, and then to 300 K in a few ps. VASP, in r²SCAN at one k-point, with collinear spin from a ferromagnetic start, then relaxed each glass's atoms and volume at 0 K. So fast a quench leaves more disorder than a real glass has, and the composition may really crystallise or unmix.", "cell": "Number 3 of 3. One cell's values scatter about the glass's.", "atoms_in_the_cell": {"Co": 13, "Fe": 76, "Ta": 11}, "structure": {"method": "A learned potential's quench, relaxed in r²SCAN by VASP.", "cubic_cell_side_angstrom": 10.779, "positions_angstrom": {"Co": [[10.09, 2.08, 3.17], [3.36, 4.93, 10.07], [2.55, 9.64, 3.55], [0.67, 5.16, 8.76], [4.86, 9.23, 2.85], [8.49, 1.54, 10.25], [4.17, 8.97, 5.19], [2.86, 0.75, 8.12], [3.11, 6.23, 8.0], [0.73, 10.33, 8.16], [10.51, 6.06, 2.87], [7.65, 10.17, 6.8], [6.02, 3.94, 5.34]], "Fe": [[0.42, 7.79, 7.69], [4.39, 10.45, 9.67], [4.34, 5.11, 1.7], [6.08, 8.39, 6.52], [1.72, 6.81, 9.92], [7.57, 10.31, 0.2], [6.89, 0.47, 8.72], [2.48, 10.4, 5.88], [7.14, 2.89, 8.88], [6.14, 1.91, 4.08], [0.71, 3.85, 2.41], [10.35, 0.19, 10.47], [10.32, 7.28, 5.31], [6.25, 10.17, 4.74], [9.71, 5.77, 7.19], [4.32, 6.71, 6.04], [5.48, 9.29, 0.66], [7.45, 8.82, 2.4], [8.42, 6.48, 1.28], [8.24, 3.75, 6.8], [2.88, 3.27, 1.65], [10.29, 5.19, 0.41], [8.22, 8.58, 5.0], [8.29, 7.8, 7.54], [4.93, 1.87, 8.48], [6.03, 7.69, 4.24], [3.56, 4.52, 5.93], [0.73, 1.91, 9.25], [8.02, 6.28, 3.75], [9.02, 9.55, 8.94], [3.2, 2.03, 10.25], [10.74, 3.47, 7.17], [5.94, 1.27, 0.01], [0.12, 10.16, 4.22], [1.21, 1.55, 1.13], [9.99, 2.67, 0.76], [9.04, 4.27, 2.41], [1.38, 5.61, 6.43], [9.81, 1.83, 5.45], [2.04, 10.65, 10.23], [1.24, 7.8, 3.3], [4.22, 0.52, 4.02], [6.07, 5.55, 10.64], [2.65, 8.63, 1.03], [9.76, 7.07, 9.62], [5.99, 6.91, 1.91], [9.36, 0.19, 1.94], [8.07, 3.17, 4.37], [9.68, 8.39, 3.02], [6.78, 1.75, 6.49], [1.34, 3.83, 10.65], [6.34, 0.22, 2.32], [7.11, 6.07, 6.12], [6.59, 4.41, 2.51], [5.09, 3.47, 10.44], [4.01, 3.35, 3.76], [7.76, 3.86, 0.31], [1.97, 7.97, 5.66], [2.04, 5.88, 1.36], [1.54, 3.32, 5.28], [6.13, 9.06, 8.83], [5.11, 5.56, 4.03], [10.03, 9.73, 6.42], [0.79, 9.93, 1.75], [9.31, 8.85, 0.61], [3.66, 7.29, 2.89], [5.19, 2.44, 1.9], [7.79, 2.08, 2.02], [9.58, 3.67, 9.23], [0.29, 7.44, 1.08], [8.39, 0.31, 4.16], [5.65, 6.82, 8.3], [0.61, 8.85, 9.97], [7.24, 7.77, 10.43], [5.04, 10.57, 7.06], [1.09, 1.38, 6.62]], "Ta": [[2.46, 3.48, 8.01], [3.14, 8.76, 8.04], [4.29, 7.3, 10.48], [2.32, 5.4, 3.88], [1.78, 1.4, 3.74], [3.97, 2.01, 6.03], [7.83, 5.51, 8.92], [9.28, 1.3, 7.84], [3.59, 0.36, 1.5], [10.15, 4.56, 4.86], [5.35, 4.35, 7.75]]}}, "density": {"method": "The volume that VASP's r²SCAN gave after the learned potential's quench.", "known_error": "Against 31 measured amorphous metals it was 3% high on average, and its root-mean-square error in a change was 9%.", "g_per_cm3": 9.28}}